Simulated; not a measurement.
{"formula": "MnCr2O8", "space_group": "P-3", "property": "shifts of the vibrations at Γ with pressure", "method": {"name": "harmonic modes at Γ, from force constants by displacements in r²SCAN+U+rVV10, in cells with 2% less and more volume, with the shape and atoms relaxed, in the same magnetic order", "program": "The DFT code, with our own scripts for the modes and their slopes", "known_error": "We haven't tested a magnet's slopes against measurement, but in 14 insulators without moments, half of 62 measured slopes, all under 10 cm⁻¹ per GPa, were met within 0.4."}, "notes": ["A Grüneisen parameter is −d ln ν/d ln V, and a slope is that times the frequency over the bulk modulus, both at zero pressure and 0 K.", "In our tests, two codes' Grüneisen parameters differed by up to 0.15 for lines above 170 cm⁻¹, and mostly by up to 0.4 for those from 90 to 150, and none under 90 was compared. For a line near 90 cm⁻¹ that pressure softens fast, they were −5.9 and −4.4.", "Polar modes are taken at their transverse frequencies.", "The remaining notes are on the crystal's structure and ground state.", "In our tests on oxides, the gap in r²SCAN with a U missed measured ones by 0.5 eV on average, and was about as often too wide as too narrow.", "r²SCAN+U+rVV10 can choose the wrong magnetic order, or give one to a crystal that really has none."], "caution": "The crystal's structure or ground state is in some doubt; see the notes after the results.", "structure": {"cell": {"a": 4.97, "c": 6.618}, "sites": [["Mn", "1a", 0, 0, 0], ["Cr", "2d", "1/3", "2/3", 0.247], ["O", "2d", "1/3", "2/3", 0.4831], ["O", "6g", 0.0444, 0.325, 0.1658]], "relaxed_in": "r²SCAN+U+rVV10 (U = 1.7 eV on Mn and 1 eV on Cr)", "starting_structure": "a calculated one, made by putting other elements into a structure from the Materials Project or the Crystallography Open Database and relaxing it with the learned potential PET-OMat"}, "values": {"highest_mode_slope_cm-1_per_GPa": 1.1, "highest_mode_gruneisen_parameter": 0.03, "least_gruneisen_parameter_of_modes_from_50_cm-1": -0.02, "modes": [{"frequency_cm-1": 96, "symmetry": "Eg", "allowed_in": "Raman", "gruneisen_parameter": 1.2, "slope_cm-1_per_GPa": 3.8, "kinetic_energy_and_motion": "O 80%, Cr 20%; turns CrO₄ groups"}, {"frequency_cm-1": 172, "symmetry": "Eu", "allowed_in": "infrared", "gruneisen_parameter": 0.14, "slope_cm-1_per_GPa": 0.8, "kinetic_energy_and_motion": "O 99%; turns CrO₄ groups"}, {"frequency_cm-1": 175, "symmetry": "Ag", "allowed_in": "Raman", "gruneisen_parameter": 0.7, "slope_cm-1_per_GPa": 4.0, "kinetic_energy_and_motion": "Cr 50%, O 50%; shifts CrO₄ groups"}, {"frequency_cm-1": 218, "symmetry": "Eg", "allowed_in": "Raman", "gruneisen_parameter": 1.02, "slope_cm-1_per_GPa": 7.3, "kinetic_energy_and_motion": "O 77%, Cr 23%"}, {"frequency_cm-1": 256, "symmetry": "Au", "allowed_in": "infrared", "gruneisen_parameter": 0.57, "slope_cm-1_per_GPa": 4.8, "kinetic_energy_and_motion": "O 63%, Mn 28%; turns CrO₄ groups"}, {"frequency_cm-1": 276, "symmetry": "Eu", "allowed_in": "infrared", "gruneisen_parameter": 0.35, "slope_cm-1_per_GPa": 3.1, "kinetic_energy_and_motion": "Mn 52%, O 42%"}, {"frequency_cm-1": 330, "symmetry": "Au", "allowed_in": "infrared", "gruneisen_parameter": 0.23, "slope_cm-1_per_GPa": 2.5, "kinetic_energy_and_motion": "O 73%, Cr 24%; bends CrO₄ groups"}, {"frequency_cm-1": 337, "symmetry": "Ag", "allowed_in": "Raman", "gruneisen_parameter": 1.24, "slope_cm-1_per_GPa": 13.7, "kinetic_energy_and_motion": "O 84%, Cr 16%; turns CrO₄ groups"}, {"frequency_cm-1": 361, "symmetry": "Eu", "allowed_in": "infrared", "gruneisen_parameter": 0.05, "slope_cm-1_per_GPa": 0.6, "kinetic_energy_and_motion": "O 79%; bends CrO₄ groups"}, {"frequency_cm-1": 374, "symmetry": "Eg", "allowed_in": "Raman", "gruneisen_parameter": 0.05, "slope_cm-1_per_GPa": 0.7, "kinetic_energy_and_motion": "O 87%; bends CrO₄ groups"}, {"frequency_cm-1": 390, "symmetry": "Ag", "allowed_in": "Raman", "gruneisen_parameter": 0.14, "slope_cm-1_per_GPa": 1.8, "kinetic_energy_and_motion": "O 97%; bends CrO₄ groups"}, {"frequency_cm-1": 465, "symmetry": "Eg", "allowed_in": "Raman", "gruneisen_parameter": 0.39, "slope_cm-1_per_GPa": 6.0, "kinetic_energy_and_motion": "O 84%, Cr 16%; bends CrO₄ groups"}, {"frequency_cm-1": 468, "symmetry": "Au", "allowed_in": "infrared", "gruneisen_parameter": 0.49, "slope_cm-1_per_GPa": 7.6, "kinetic_energy_and_motion": "O 52%, Mn 48%; stretches Mn–O"}, {"frequency_cm-1": 477, "symmetry": "Eu", "allowed_in": "infrared", "gruneisen_parameter": 0.35, "slope_cm-1_per_GPa": 5.6, "kinetic_energy_and_motion": "O 74%, Mn 17%; bends CrO₄ groups"}, {"frequency_cm-1": 761, "symmetry": "Eu", "allowed_in": "infrared", "gruneisen_parameter": 0.13, "slope_cm-1_per_GPa": 3.4, "kinetic_energy_and_motion": "O 62%, Cr 36%; stretches Cr–O antisymmetrically"}, {"frequency_cm-1": 819, "symmetry": "Eg", "allowed_in": "Raman", "gruneisen_parameter": 0.18, "slope_cm-1_per_GPa": 4.8, "kinetic_energy_and_motion": "O 72%, Cr 28%; stretches Cr–O antisymmetrically"}, {"frequency_cm-1": 879, "symmetry": "Au", "allowed_in": "infrared", "gruneisen_parameter": -0.02, "slope_cm-1_per_GPa": -0.7, "kinetic_energy_and_motion": "O 91%; stretches Cr–O"}, {"frequency_cm-1": 941, "symmetry": "Ag", "allowed_in": "Raman", "gruneisen_parameter": 0.03, "slope_cm-1_per_GPa": 0.9, "kinetic_energy_and_motion": "O 99%; stretches Cr–O symmetrically"}, {"frequency_cm-1": 1052, "symmetry": "Au", "allowed_in": "infrared", "gruneisen_parameter": 0.08, "slope_cm-1_per_GPa": 2.6, "kinetic_energy_and_motion": "O 76%, Cr 23%; stretches Cr–O"}, {"frequency_cm-1": 1081, "symmetry": "Ag", "allowed_in": "Raman", "gruneisen_parameter": 0.03, "slope_cm-1_per_GPa": 1.1, "kinetic_energy_and_motion": "O 71%, Cr 29%; stretches Cr–O antisymmetrically"}], "bulk_modulus_GPa": 30, "percent_change_of_axes_for_1_percent_of_volume": {"a": 0.25, "c": 0.5}}, "ground_state": {"method": "r²SCAN+U+rVV10", "program": "dft", "energy_above_hull_meV_per_atom": 99, "magnetic_order": "ferromagnetic", "kind_of_order_is_decided_in_this_method": false}, "notes_on_the_results": {"notes": ["A separate calculation of its harmonic spectrum, by frozen waves, found no imaginary mode at its own wavevectors.", "The remaining notes are on the crystal's structure and ground state.", "The magnetic order is undecided, since the lowest states are too close to rank with confidence."]}, "run_times": {"this_property": ["r²SCAN+U+rVV10 relaxation in a fixed cell, 7 runs (11 atoms, 288 k-points, spin-polarised): from 10 s (1 step) to 26 s (6 steps) on 16 vCPUs (AMD EPYC), summing to 2.0 min.", "r²SCAN+U+rVV10 finite-difference Γ-point phonons with their ground state, 3 runs (11 atoms, 150 k-points, spin-polarised): 2.0 to 2.1 min each on 16 vCPUs (Intel Xeon), summing to 6.2 min.", "Together these used 2.2 vCPU-hours."]}}